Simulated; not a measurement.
{"formula": "Hf5Co2Ir", "space_group": "I4/mcm", "property": "optical response and colour of a metal", "method": {"name": "r²SCAN", "program": "dft", "known_error": "In our tests on 21 metals, its reflectance near 633 nm missed the measured one by 4 percentage points in the median, but by 19 to 28 in copper, TiN and AuAl₂, and in an earlier test by 38 in VN."}, "notes": ["The spectrum is that of independent particles, without local fields or spin–orbit coupling. The free electrons' damping isn't calculated, but taken as 0.1 eV. The transitions between bands are smeared by 0.1 eV, and their lifetimes, which would smooth peaks and dips, are left out.", "A reflectance is a flat surface's at normal incidence, and the colour is that of its mirror reflection in daylight. They and ε are means over polarisations. The film is free-standing and has that mean ε, and the sunlight is AM1.5G. The sphere is far smaller than the wavelength, and a value for a range is a mean over photon energy.", "The lowest plasmon is taken as the first energy at which ε₁ rises through zero with an ε₂ under 2, or under 5 if that zero is sharp. The strongest peak of energy loss can lie far higher. Over 8 eV ε₁ often grazes zero, so the plasmon can be many eV wide, and another zero could have counted. Its energy hasn't been tested against measurement.", "The remaining notes are on the crystal's structure and ground state.", "r²SCAN puts the magnetic metals Cr, Fe and Co too low in energy beside many of their compounds, so one that has been made can seem unstable, most of all where that element is among its competing phases."], "values": {"unscreened_plasma_energy_of_free_electrons_eV": 2.43, "least_unscreened_plasma_energy_over_polarisations_eV": 2.38, "polarisation_of_plasmon_and_onset": "none, as they are those of the mean ε", "lowest_plasmon_eV": 17.2, "interband_onset_eV": null, "reflectance_percent": {"450 nm": 53, "550 nm": 55, "633 nm": 54, "650 nm": 55}, "permittivity_at_633_nm": {"ε1": 1.8, "ε2": 23}, "interband_ε2": {"0.5 eV": 80, "0.75 eV": 50, "1 eV": 43, "1.25 eV": 37, "1.5 eV": 31, "2 eV": 22, "3 eV": 16, "5 eV": 9.7}, "colour_CIELAB": {"L*": 79, "a*": -1, "b*": 2, "C*": 2}, "sunlight_absorbed_by_an_opaque_piece_percent": 41, "daylight_through_a_10_nm_film_percent": 20, "width_of_hyperbolic_range_eV": 0.0, "absorption_of_a_small_sphere_in_water_um2_per_um3": {"400 to 700 nm": 13, "700 to 1350 nm": 4.4}, "mean_interband_ε2_from_800_to_2500_nm": 44}, "structure": {"cell": {"a": 6.493, "c": 13.579}, "sites": [["Hf", "4c", 0, 0, 0], ["Hf", "16l", 0.1721, 0.6721, 0.1457], ["Co", "8h", 0.3697, 0.8697, 0], ["Ir", "4a", 0, 0, 0.25]], "relaxed_in": "r²SCAN", "starting_structure": "a calculated one from the Alexandria database"}, "ground_state": {"method": "r²SCAN", "program": "dft", "energy_above_hull_meV_per_atom": 87, "magnetic_order": "none"}, "notes_on_the_results": {"notes": ["The free electrons' plasma energy is 2.43 eV (2.4 across c and 2.5 along c). The mean ε₁ first rises through zero at 0.69 eV, but with an ε₂ of 53 that is too damped to count as a plasmon. The lowest zero that is sharp, or has little loss, is the plasmon at 17.20 eV.", "The mean ε₂ of the transitions between bands is already over 1 at 0.3 eV, the lowest energy that is looked at, so no onset is given. A clear window, in which it stays under 1 just above the plasmon, is looked for only where the plasmon lies under 5 eV.", "At 633 nm, depending on the polarisation, it reflects 56% across c and 50% along c, a contrast of 6 points.", "The absorption of a small sphere of it in water has no strong, clear peak between 0.5 and 5 eV, but rises to 54 μm² per μm³ by 5 eV. The sphere's plasmon needs ε₁ near −3.5 and a small ε₂.", "From 2.20 eV to 4.21 eV, ε₁ is negative for one polarisation and positive for another, and that is the widest of several such stretches. But to count as hyperbolic it has to be larger in size than ε₂ in both, and no such range is 0.05 eV wide. Within that stretch it comes nearest at 4.04 eV, where ε is −2.2 + 11i across c and 1.9 + 13i along c."]}, "run_times": {"this_property": ["r²SCAN single point with independent-particle optics (16 atoms, 200 k-points, 100-point k-mesh for the optics, 347 bands, k·p interpolation between the k-points): 3.2 min on 4 vCPUs (Intel Xeon)."]}}